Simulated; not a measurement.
{"formula": "CsGeIBr2", "space_group": "P4/mmm", "property": "refractive index and optical absorption", "method": {"name": "r²SCAN+rVV10 by independent particles, moved to HSE06's gap, without excitons, local fields, phonons or spin–orbit coupling", "program": "dft", "known_error": "In our tests on 54 crystals with direct gaps over 1.2 eV, it missed the refractive index measured below the gap by 3% on average, while Abbe numbers were about a quarter too high, and absorption near the edge was often only half the measured."}, "notes": ["If p, d or f levels of I form a band edge, spin–orbit coupling mixes them, which can shrink the spread between polarisations.", "The onsets share the error of HSE06's gap. In our tests on 31 oxides and halides of Zn, Cd, Ga, In, Ge, Sn or Sb, HSE06's gap was nearly always narrower than the measured one, by 0.55 eV on average.", "If this is a halide perovskite, its gap with the coupling is far too narrow: in our tests by 0.5 eV with germanium, and in static cubic cells by 1.1 to 2.1 with tin and 1.5 with lead."], "caution": "Some of these results are doubtful; see the notes after them.", "structure": {"cell": {"a": 5.521, "c": 5.847}, "sites": [["Cs", "1a", 0, 0, 0], ["Ge", "1d", 0.5, 0.5, 0.5], ["I", "1c", 0.5, 0.5, 0], ["Br", "2e", 0, 0.5, 0.5]], "relaxed_in": "r²SCAN+rVV10", "starting_structure": "a calculated one from the Alexandria database"}, "values": {"refractive_index_at_long_wavelengths": 2.81, "electronic_permittivity": 7.92, "refractive_index_at_589_nm": 3.1, "refractive_index_at_589_nm_by_polarisation": {"across c": 2.98, "along c": 3.42}, "birefringence_at_long_wavelengths": 0.555, "birefringence_at_589_nm": 0.444, "abbe_number": null, "onset_of_direct_absorption_at_1_per_μm_eV": 0.81, "onset_above_band_gap_eV": 0.13, "onset_of_direct_absorption_at_10_per_μm_eV": 1.73, "direct_absorption_at_589_nm_per_μm": 21, "efficiency_of_an_ideal_solar_cell_0.5_μm_thick_by_direct_absorption_percent": 20.7}, "ground_state": {"method": "r²SCAN+rVV10", "program": "dft", "energy_above_hull_meV_per_atom": 20, "magnetic_order": "none"}, "notes_on_the_results": {"notes": ["Every transition is moved up by 0.29 eV, which makes the least direct gap 0.68 eV, as in HSE06. That is also its band gap.", "The transition across r²SCAN+rVV10's least direct gap, at A, is allowed: its Kane energy 2|p|²/m is 4.77 eV, as a mean over polarisations (0.00 across c and 14 along c).", "Some polarisation reaches 1 per μm at 0.71 eV, and at 0.93 eV all of them do, a spread of 0.23 eV. By axis, it is first reached at 0.93 eV across c and 0.71 eV along c.", "Up to 8 eV, the mean ε₂, smoothed by 0.1 eV, has a peak of 7.5 at 2.9 eV.", "Light of 589 nm lies above the direct gap, so the index there is the real part of a complex one, which we haven't tested and which can change fast with the wavelength. The mean index doesn't rise from 656 nm to 486, where it is 3.19 and 2.76, so it has no Abbe number.", "Sunlight (AM1.5G) offers 61.1 mA/cm² above the band gap of 0.68 eV, of which a film 500 nm thick on a mirror, with no reflection at its front, absorbs 55.9. With only the radiative loss of a perfect absorber with that gap, a film's efficiency would be 20.7%.", "Where absorption is strong near so narrow a direct gap, a small error in that gap changes the index greatly, even at long wavelengths. So the index, the permittivity and any birefringence may be far off.", "Spin–orbit coupling, which is left out, narrows the least direct gap by 0.10 eV, and may move the onsets by as much.", "The remaining notes are on the crystal's structure and ground state.", "In r²SCAN+rVV10, a gap as narrow as this crystal's is often half the real one, or less."]}, "run_times": {"this_property": ["HSE06 single point with band energies (5 atoms, 5×5×5 k-mesh, bands at 4 k-points): 12 s on 16 vCPUs (Intel Xeon).", "r²SCAN+rVV10 single point with independent-particle optics (5 atoms, 5×5×5 k-mesh, 58 bands, k·p interpolation between the k-points): 27 s on 4 vCPUs (Intel Xeon).", "r²SCAN+rVV10 single point with independent-particle optics (5 atoms, 5×5×5 k-mesh, 1 k-point for the optics, 8 empty bands): 14 s on 4 vCPUs (Intel Xeon).", "Together these used 5.9 vCPU-minutes."]}}